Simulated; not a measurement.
{"formula": "FrTl2In", "space_group": "P2_1/m", "property": "electric field gradients and quadrupole couplings", "method": {"name": "r²SCAN", "program": "dft", "known_error": "In our tests on 74 crystals, 83 quadrupole couplings of various elements lay typically 10% from the measured ones, and within 25% four times in five, though small ones can be far off."}, "notes": ["The gradients are for atoms at rest. Vzz is the tensor's principal value of largest size. A coupling is the size of eQVzz/h, for the isotope's tabulated quadrupole moment Q (Stone, IAEA, INDC(NDS)-0833, 2021). A site's number counts its element's sites in the structure's order.", "Spin–orbit coupling is left out, which can move the gradients at and beside Tl and In. In our tests it moved some heavy elements' by next to nothing, and Bi's in Bi₂Se₃ by over half.", "The remaining notes are on the crystal's structure and ground state.", "Nearly all the compounds of Fr from which the hull is built are copies of like elements' compounds, so a missing competing phase is likelier than usual."], "caution": "Some of these results are doubtful; see the notes after them.", "structure": {"cell": {"a": 6.982, "b": 5.038, "c": 9.4, "beta": 111.23}, "sites": [["Fr", "2e", 0.2053, 0.25, 0.4171], ["Tl", "2e", 0.1419, 0.25, 0.8952], ["Tl", "2e", 0.5973, 0.25, 0.2071], ["In", "2e", 0.6856, 0.25, 0.8942]], "relaxed_in": "r²SCAN", "starting_structure": "a guess, made by putting other elements into another crystal's structure, with its cell estimated from like compounds, by learned potentials and a fit to DFT's volumes"}, "values": {"sites": {"Fr": {"Vzz_1e21_V_per_m2": -15.5, "asymmetry": 0.3}, "Tl1": {"Vzz_1e21_V_per_m2": 8.42, "asymmetry": 0.91}, "Tl2": {"Vzz_1e21_V_per_m2": 4.81, "asymmetry": 0.27}, "In": {"Vzz_1e21_V_per_m2": 6.97, "asymmetry": 0.8, "Vzz_axis": "along a (towards a neighbouring Tl)", "isotope": "115In", "quadrupole_coupling_size_MHz": 130, "highest_NQR_line_MHz": 20.5}}}, "ground_state": {"method": "r²SCAN", "program": "dft", "energy_above_hull_meV_per_atom": 28, "magnetic_order": "none"}, "notes_on_the_results": {"notes": ["By Löwdin's projections, In's p orbital along the axis of Vzz holds 0.55 electrons, and the two across it 0.65 each on average. These counts move charge from anions to cations, so they compare only between sites with like neighbours, and to about 0.03 electron. In our tests an imbalance of under 0.2 electron followed the gradient poorly.", "At Fr, Tl1 and Tl2, a coarser mesh of k-points may change the gradient by up to a quarter, or by 0.04 × 10²¹ V/m² where it is small.", "We haven't compared a gradient at Fr, Tl1 and Tl2 with measurement, so the known error doesn't cover it.", "Where the asymmetry is near 1, Vzz's sign and axis say little."]}, "run_times": {"this_property": ["r²SCAN single point with electric field gradients, 2 runs (8 atoms): 19 s (630 k-points) and 53 s (1,296 k-points) on 16 vCPUs (Intel Xeon).", "r²SCAN single point (8 atoms, 300 k-points): 28 s on 16 vCPUs (Intel Xeon).", "Together these used 27 vCPU-minutes."]}}